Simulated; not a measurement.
{"series": "Crystals of Hf2 with 4 ligands bound by 1 O, 2 ligands bound by 1 O to 2 metal atoms, 2 ligands bound by 2 O", "what_changes": "the ligands, or the crystal's form", "about": "These values are gathered from the members' own records, and the series may have further members that aren't given here. A pair of members is compared in the methods that have both. The methods disagree on it if two put it in opposite orders, each by more than any stated margin, and it's otherwise too close to tell if one is within that margin. Signs are counted likewise. A percentage is null where the mean size is within the margin. Agreement between methods doesn't show that they're right.", "quantities": [{"quantity": "the static energy of sublimation, in kJ/mol", "methods_and_checks": ["Plane-wave PAW DFT in VASP 6.6.1, at 520 eV, without spin–orbit coupling. rev-vdW-DF2 relaxed the crystal, with its cell and in its starting symmetry unless a mode at Γ proved clearly unstable, and the free molecule. r²SCAN-D4, r²SCAN+rVV10 and, in all but the dearest crystals, PBE0-D4 are single points on those structures. The compound is taken to stay this crystal and to evaporate whole: melting, other crystal forms, the loss of a ligand and decomposition weren't calculated, so a value doesn't show that it can be sublimed. In a check against measurements, rev-vdW-DF2 met our marks for enthalpies and temperatures, but missed our mark for changes between like compounds. They're mostly halides, carbonyls, cyclopentadienyls and β-diketonates, with no amide or alkoxide. Some vibrations, single points and gases' shapes were redone after its first scores. On 69 measured crystals the enthalpy's mean error was 13% in rev-vdW-DF2, 13% in r²SCAN-D4, 19% in r²SCAN+rVV10 and 11% in PBE0-D4, with biases of +8%, +3%, +17% and +3%. Part of that is the measurements', as two of one compound differ by 13% on average, in the 39 that have several. In rev-vdW-DF2 the change between 92 like pairs was off by 14 kJ/mol (81% of its mean size), with the right sign in 40 of the 53 changes of 10 kJ/mol or more. On 29, the kelvins at which a measured pressure is reached were off by 8%, 12%, 8% and 12%, in that order of methods, and the pressures by a mean 1.0, 1.6, 1.0 and 1.7 powers of ten. For the 16 metal-organics, hypothetical packings included, log10 of the calculated pressure over the measured one averaged +1.2, +1.9, +0.1 and +2.4, and 9 M(acac)3's entropies of sublimation were 12 to 20% too high, which r²SCAN+rVV10's high enthalpies offset. Hypothetical packings were off by 24% in 25 enthalpies and 15% in 6 temperatures, in rev-vdW-DF2. The worst temperature, ZrBr4's, was off by -44%."], "members": [{"member": "Hf2(acac)2(OiPr)6 (acac is CC(=O)C=C(C)[O-]; OiPr is CC(C)[O-]) in P-1, hypothetical, packed as its analogue in COD 7111333", "rev-vdW-DF2": 167.3, "r²SCAN-D4": 144.1, "r²SCAN+rVV10": 174.7, "PBE0-D4": 135.5}, {"member": "Hf2(thd)2(OiPr)6 (thd is CC(C)(C)C(=O)C=C([O-])C(C)(C)C; OiPr is CC(C)[O-]) in P-1, COD 4321860", "note": "Free HfC20H40O5 (the monomer) has 2 modes under 15 cm⁻¹ in size. Unless it's only a group's turning, such a mode swings too far in the harmonic model, and each may overstate the pressure two to four times.", "rev-vdW-DF2": 198.4, "r²SCAN-D4": 167.5, "r²SCAN+rVV10": 204.7, "PBE0-D4": 155.4}], "agreement": {"margin": 2.0, "all methods": {"on_each_member's_sign": {"agree": 2, "disagree": 0}, "on_each_pair's_order": {"agree": 1, "disagree": 0}}, "r²SCAN-D4 against rev-vdW-DF2": {"on_each_member's_sign": {"agree": 2, "disagree": 0}, "on_each_pair's_order": {"agree": 1, "disagree": 0}, "mean_difference": -27.1, "mean_absolute_difference_as_percent_of_the_mean_size": 14.8, "mean_absolute_difference_in_changes_between_members_as_percent_of_their_mean_size": 24.8}, "r²SCAN+rVV10 against rev-vdW-DF2": {"on_each_member's_sign": {"agree": 2, "disagree": 0}, "on_each_pair's_order": {"agree": 1, "disagree": 0}, "mean_difference": 6.85, "mean_absolute_difference_as_percent_of_the_mean_size": 3.7, "mean_absolute_difference_in_changes_between_members_as_percent_of_their_mean_size": 3.5}, "PBE0-D4 against rev-vdW-DF2": {"on_each_member's_sign": {"agree": 2, "disagree": 0}, "on_each_pair's_order": {"agree": 1, "disagree": 0}, "mean_difference": -37.4, "mean_absolute_difference_as_percent_of_the_mean_size": 20.5, "mean_absolute_difference_in_changes_between_members_as_percent_of_their_mean_size": 36.0}}}, {"quantity": "the temperature at which the crystal's vapour pressure is 133 Pa, in K", "methods_and_checks": ["Plane-wave PAW DFT in VASP 6.6.1, at 520 eV, without spin–orbit coupling. rev-vdW-DF2 relaxed the crystal, with its cell and in its starting symmetry unless a mode at Γ proved clearly unstable, and the free molecule. r²SCAN-D4, r²SCAN+rVV10 and, in all but the dearest crystals, PBE0-D4 are single points on those structures. The compound is taken to stay this crystal and to evaporate whole: melting, other crystal forms, the loss of a ligand and decomposition weren't calculated, so a value doesn't show that it can be sublimed. Every method shares rev-vdW-DF2's harmonic vibrations. The crystal has no thermal expansion or disorder, which overstates the entropy of sublimation and the pressure. The gas is ideal, with one conformer and any mirror image. Above its melting point the real pressure is the liquid's, which is lower. In a check against measurements, rev-vdW-DF2 met our marks for enthalpies and temperatures, but missed our mark for changes between like compounds. They're mostly halides, carbonyls, cyclopentadienyls and β-diketonates, with no amide or alkoxide. Some vibrations, single points and gases' shapes were redone after its first scores. On 69 measured crystals the enthalpy's mean error was 13% in rev-vdW-DF2, 13% in r²SCAN-D4, 19% in r²SCAN+rVV10 and 11% in PBE0-D4, with biases of +8%, +3%, +17% and +3%. Part of that is the measurements', as two of one compound differ by 13% on average, in the 39 that have several. In rev-vdW-DF2 the change between 92 like pairs was off by 14 kJ/mol (81% of its mean size), with the right sign in 40 of the 53 changes of 10 kJ/mol or more. On 29, the kelvins at which a measured pressure is reached were off by 8%, 12%, 8% and 12%, in that order of methods, and the pressures by a mean 1.0, 1.6, 1.0 and 1.7 powers of ten. For the 16 metal-organics, hypothetical packings included, log10 of the calculated pressure over the measured one averaged +1.2, +1.9, +0.1 and +2.4, and 9 M(acac)3's entropies of sublimation were 12 to 20% too high, which r²SCAN+rVV10's high enthalpies offset. Hypothetical packings were off by 24% in 25 enthalpies and 15% in 6 temperatures, in rev-vdW-DF2. The worst temperature, ZrBr4's, was off by -44%."], "members": [{"member": "Hf2(acac)2(OiPr)6 (acac is CC(=O)C=C(C)[O-]; OiPr is CC(C)[O-]) in P-1, hypothetical, packed as its analogue in COD 7111333", "rev-vdW-DF2": 422.0, "r²SCAN-D4": 362.0, "r²SCAN+rVV10": 441.0, "PBE0-D4": 340.0}, {"member": "Hf2(thd)2(OiPr)6 (thd is CC(C)(C)C(=O)C=C([O-])C(C)(C)C; OiPr is CC(C)[O-]) in P-1, COD 4321860", "note": "Free HfC20H40O5 (the monomer) has 2 modes under 15 cm⁻¹ in size. Unless it's only a group's turning, such a mode swings too far in the harmonic model, and each may overstate the pressure two to four times.", "rev-vdW-DF2": 524.0, "r²SCAN-D4": 450.0, "r²SCAN+rVV10": 547.0, "PBE0-D4": 416.0}], "agreement": {"margin": 5.0, "all methods": {"on_each_member's_sign": {"agree": 2, "disagree": 0}, "on_each_pair's_order": {"agree": 1, "disagree": 0}}, "r²SCAN-D4 against rev-vdW-DF2": {"on_each_member's_sign": {"agree": 2, "disagree": 0}, "on_each_pair's_order": {"agree": 1, "disagree": 0}, "mean_difference": -67.0, "mean_absolute_difference_as_percent_of_the_mean_size": 14.2, "mean_absolute_difference_in_changes_between_members_as_percent_of_their_mean_size": 13.7}, "r²SCAN+rVV10 against rev-vdW-DF2": {"on_each_member's_sign": {"agree": 2, "disagree": 0}, "on_each_pair's_order": {"agree": 1, "disagree": 0}, "mean_difference": 21.0, "mean_absolute_difference_as_percent_of_the_mean_size": 4.4, "mean_absolute_difference_in_changes_between_members_as_percent_of_their_mean_size": 3.9}, "PBE0-D4 against rev-vdW-DF2": {"on_each_member's_sign": {"agree": 2, "disagree": 0}, "on_each_pair's_order": {"agree": 1, "disagree": 0}, "mean_difference": -95.0, "mean_absolute_difference_as_percent_of_the_mean_size": 20.1, "mean_absolute_difference_in_changes_between_members_as_percent_of_their_mean_size": 25.5}}}]}